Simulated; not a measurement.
{"material": "amorphous Si₅₆La₃₆Ti₈ oxide", "nominal_atomic_percent": {"La": 12.77, "O": 64.54, "Si": 19.86, "Ti": 2.84}, "how_its_cells_were_made": "The learned potential PET-MAD-S 1.6 cooled 6 melts of about 100 atoms (starting temperature 3900 to 4300 K) at 85 to 95 K/ps, with its pressure corrected to DFT's, to 45% of their starting temperature, and then to 300 K in a few ps. VASP, in r²SCAN+rVV10 without spin, then relaxed each glass's atoms and volume at 0 K. Springs kept the hot anions from pairing. So fast a quench leaves more disorder than a real glass has, and the composition may really crystallise or unmix.", "cell": "Number 3 of 6. One cell's values scatter about the glass's.", "atoms_in_the_cell": {"La": 12, "O": 64, "Si": 20, "Ti": 3}, "structure": {"method": "A learned potential's quench, last relaxed in r²SCAN+rVV10 by our DFT code.", "cubic_cell_side_angstrom": 11.345, "positions_angstrom": {"La": [[2.26, 1.33, 0.97], [7.39, 11.07, 0.44], [8.04, 3.12, 10.2], [0.42, 4.91, 10.89], [11.33, 5.21, 3.33], [6.15, 0.71, 7.83], [1.63, 6.01, 7.68], [11.24, 10.09, 2.38], [5.66, 4.8, 6.88], [4.6, 7.23, 4.23], [5.43, 1.9, 3.63], [1.3, 9.87, 9.15]], "O": [[3.73, 2.56, 11.01], [7.78, 8.91, 6.84], [8.64, 5.17, 3.21], [5.39, 9.87, 7.1], [3.16, 5.31, 3.46], [10.18, 5.44, 1.24], [6.06, 9.16, 4.47], [8.31, 7.03, 5.04], [5.66, 0.64, 5.54], [9.01, 9.33, 0.86], [4.58, 10.81, 0.99], [1.35, 3.32, 4.18], [5.81, 2.8, 9.21], [6.19, 5.45, 4.33], [5.76, 7.13, 6.64], [1.3, 3.92, 9.02], [3.52, 9.1, 5.41], [2.19, 10.22, 1.82], [4.16, 8.51, 2.41], [1.05, 9.18, 5.07], [10.17, 1.48, 9.69], [2.39, 6.35, 10.3], [9.26, 4.9, 9.59], [10.38, 2.81, 3.25], [9.95, 2.95, 6.38], [4.19, 11.06, 3.47], [4.25, 9.08, 10.33], [3.61, 2.97, 2.43], [7.07, 1.33, 2.11], [8.11, 4.62, 5.76], [4.11, 4.67, 9.41], [6.35, 8.26, 8.89], [3.96, 5.15, 0.83], [2.06, 10.72, 7.13], [10.42, 10.19, 9.12], [7.38, 2.67, 7.14], [0.05, 11.33, 0.28], [0.71, 1.71, 7.7], [4.48, 3.3, 5.4], [5.15, 6.66, 10.54], [10.99, 7.78, 3.43], [8.86, 6.69, 7.66], [9.4, 0.12, 3.02], [0.91, 0.96, 2.86], [6.71, 8.67, 0.01], [11.12, 6.66, 9.12], [5.57, 0.01, 10.09], [0.32, 2.58, 0.16], [7.95, 6.85, 1.33], [10.25, 8.34, 6.07], [9.2, 1.59, 0.68], [0.62, 6.42, 5.42], [2.81, 11.23, 10.35], [8.83, 7.43, 10.25], [7.99, 2.3, 4.5], [1.93, 3.75, 6.61], [7.81, 4.2, 0.82], [3.56, 5.64, 6.06], [0.03, 1.16, 5.21], [1.95, 8.25, 7.43], [8.03, 0.24, 9.34], [3.35, 2.34, 8.36], [1.54, 4.61, 1.61], [9.72, 0.55, 7.26]], "Si": [[7.76, 5.61, 4.51], [8.25, 8.04, 0.28], [3.74, 10.03, 2.25], [0.05, 7.89, 4.99], [3.82, 5.74, 10.66], [3.1, 4.47, 2.04], [4.26, 10.68, 10.71], [8.38, 3.01, 5.92], [9.58, 0.16, 8.85], [8.6, 5.38, 1.55], [0.37, 2.05, 3.88], [10.81, 1.58, 6.65], [4.24, 3.02, 9.6], [1.83, 2.85, 7.95], [9.52, 6.45, 9.13], [6.25, 8.51, 7.29], [8.8, 7.75, 6.41], [10.65, 1.37, 11.27], [5.58, 8.16, 10.27], [2.17, 9.38, 6.26]], "Ti": [[5.0, 10.29, 5.15], [8.81, 1.69, 2.79], [2.98, 4.17, 5.09]]}}, "density": {"method": "The volume that VASP's r²SCAN+rVV10 gave after the learned potential's quench.", "known_error": "It was 4% from the measured density (root mean square) in 45 oxide glasses and dense films.", "g_per_cm3": 3.86}, "thermal_conductivity": {"method": "Calculated by the harmonic theory of Allen and Feldman, in r²SCAN+rVV10 without spin, by our plane-wave PAW DFT code. That relaxed the cell's atoms again at its volume, to 0.003 eV/Å, and found its force constants by perturbation theory, at 500 eV and Γ. They were interpolated to 4×4×4 wavevectors, with the long-ranged forces of the Born charges. A mode's diffusivity sums its couplings to the others by the heat flux, and we gave that sum's delta function a Gaussian's standard deviation of 1.3 meV, which is four spacings of the lower half of the modes. The modes have Bose–Einstein statistics, and the structure is frozen at every temperature. Anharmonicity, the long free paths of sound waves, any electrons' heat and a film's interfaces are left out.", "known_error": "It usually reads low, and it failed its check on films. For about 55 bulk oxide glasses at room temperature, it gave a median 0.8 of the measured value, and 0.65 to 1.1 for eight in ten. About a quarter of those were measured as diffusivities, which we multiplied by our own heat capacities. For 19 oxide and nitride films the median was 0.8 too, but that range was 0.5 to 1.6, and it predicted the changes between one laboratory's films no better than assuming none. In–Zn and In–Ga–Zn oxides read 0.45 to 0.75, and no oxide of Hf or Zr could be checked. Other temperatures are nearly unchecked, and the cold values can be much lower still, as Si₃N₄'s was at 100 K.", "at_300_k_w_per_m_k": 0.631, "along_x_y_and_z_at_300_k_w_per_m_k": [0.631, 0.494, 0.767], "by_temperature_w_per_m_k": {"100 K": 0.346, "150 K": 0.456, "200 K": 0.534, "250 K": 0.589, "300 K": 0.631, "400 K": 0.687, "500 K": 0.721, "600 K": 0.744}}, "dielectric_response": {"method": "Perturbation theory in r²SCAN+rVV10 by our DFT code, on a shifted 2×2×2 mesh, with the ions' part from the harmonic modes at Γ. One soft mode can dominate that part in a cell.", "known_error": "These weren't themselves checked against measurements. In 356 oxide cells both constants were a median 2% above those of a method in VASP, whose static constant erred by about 25% against measured oxides. That one was 1.6 to 1.8 times too high for five of nine films with much La or Zr, and only 0.4 to 0.6 of the four highest measured constants, those of Nb₂O₅, SrTa₂O₆, LaLuO₃ and a bismuth borate.", "electronic_dielectric_constant": 2.98, "static_dielectric_constant": 10.0, "mean_born_charges_e": {"La": 3.97, "O": -1.95, "Si": 3.27, "Ti": 3.87}}, "run_times": ["r²SCAN+rVV10 relaxation, perturbation theory with a field and Allen–Feldman sums in our DFT code (99 atoms): 500 s on 16 vCPUs (AMD EPYC)."]}